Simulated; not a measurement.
{"formula": "CrIr", "space_group": "Pnma", "property": "Mössbauer parameters", "of": {"nucleus": "193Ir"}, "method": {"name": "r²SCAN", "program": "dft", "known_error": "These runs use the DFT code's usual PAW data, as the ground state did."}, "notes": ["The hyperfine field rests on the calculated magnetic order, leaves out its orbital and dipolar parts, which can be as large, and isn't given as a value. It has hardly been tested at this nucleus, and may be several times off.", "Spin–orbit coupling is left out, which can move the gradients at and beside Ir. In our tests it moved some heavy elements' by next to nothing, and Bi's in Bi₂Se₃ by over half.", "The gradients are those of the magnetic state, whose order, uneven filling of the orbitals or slight distortion can give a site a gradient or an asymmetry that the structure's symmetry forbids.", "The remaining notes are on the crystal's structure and ground state.", "r²SCAN puts the magnetic metals Cr, Fe and Co too low in energy beside many of their compounds, so one that has been made can seem unstable, most of all where that element is among its competing phases.", "r²SCAN can give a metal moments that are too large, or that the real one lacks, and can choose the wrong order."], "caution": "The crystal's structure or ground state is in some doubt; see the notes after the results.", "values": {"sites": {"Ir": {"isomer_shift_mm_per_s": 1.07, "quadrupole_splitting_mm_per_s": 0.8, "Vzz_1e21_V_per_m2": 4.93, "asymmetry": 0.58, "Vzz_axis": "at 70° to its shortest bond (to Cr)", "contact_hyperfine_field_T": null}}}, "structure": {"cell": {"a": 4.734, "b": 4.294, "c": 5.334}, "sites": [["Cr", "4c", 0.0922, 0.25, 0.127], ["Ir", "4c", 0.0933, 0.25, 0.6338]], "relaxed_in": "r²SCAN", "starting_structure": "a calculated one from the Alexandria database"}, "ground_state": {"method": "r²SCAN", "program": "dft", "energy_above_hull_meV_per_atom": 80, "magnetic_order": "antiferromagnetic"}, "notes_on_the_results": {"notes": ["The parameters are for atoms at rest. Velocities are for the γ ray of 73 keV. The splitting has the sign of eQVzz, for the ground level's tabulated quadrupole moment Q of +751 mb (Stone, IAEA, INDC(NDS)-0833, 2021).", "At Ir the calculation gives a contact hyperfine field of size 1.1 T.", "By Löwdin's projections in the DFT code, Ir's d orbitals hold 7.93 electrons, and dxy + dx²−y² − (dxz + dyz)/2 − dz² is −0.02, with z along the axis of Vzz. These counts move charge from anions to cations, so they compare only between sites with like neighbours, and to about 0.03 electron. A positive imbalance makes Vzz more positive, but uneven p orbitals, which aren't counted, often outweigh it.", "The isomer shift is against Ir metal, from the density at the nucleus by a straight line that is fitted to the measured shifts of 7 sites. So few sites make the known error itself unsure, and five of them are complex ions, which we calculated in salts of our own choice.", "The remaining notes are on the crystal's structure and ground state.", "The crystal lies 80 meV per atom above another structure of this formula, one built by analogy with a form of WIr, in space group Pmma.", "In its magnetic order, a distortion shifts atoms by up to 0.01 Å, which is averaged out in the structure that is given."]}, "run_times": {"this_property": ["r²SCAN single point with electric field gradients (16 atoms, 880 k-points, spin-polarised): 4.1 min on 16 vCPUs (Intel Xeon).", "r²SCAN single point with electric field gradients on a coarser k-mesh as a check (16 atoms, 432 k-points, spin-polarised): 69 s on 16 vCPUs (Intel Xeon).", "r²SCAN single point (16 atoms, 432 k-points, spin-polarised): 70 s on 16 vCPUs (Intel Xeon).", "Together these used 1.7 vCPU-hours."]}}